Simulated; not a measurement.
{"formula": "PdSe", "space_group": "P4_2/mbc", "property": "point defect", "of": {"defect": "interstitial Se"}, "method": {"name": "r²SCAN supercell at one k-point, searched from several starting structures in PBEsol, corrected for its size, and set against HSE06's band edges", "program": "VASP 6.6.1, with our DFT code for the band edges and the permittivity, and pydefect 0.10.1 for the correction", "known_error": "This sort of defect wasn't checked systematically, but donors' levels deeper than 0.1 eV were 0.4 eV from measured ones on average, and anion vacancies' 0.6 eV; formation energies were 0.5 eV off for Schottky and Frenkel pairs, nearly all in halides, and a like calculation of neutral oxygen vacancies was 0.8 eV off."}, "notes": ["Charges from +4 to −2 were calculated, in a supercell of 96 atoms whose images lie 13.7 Å apart. There, at one mean-value k-point, away from Γ, VASP relaxed 27 defect structures with PBEsol, and then, with r²SCAN, the best at each charge that the defect held. A relaxation stops, often at its first step in the second functional, once it is predicted to gain under 4 meV more in the first or 8 meV in the second, and that gain is counted. One that runs out of steps may have up to 50 meV left. The size correction (after Kumagai and Oba) uses a static permittivity of 20 to 21 by axis, from our DFT code's perturbation theory with r²SCAN. That functional gives this crystal a direct gap of only 0.50 eV, so the permittivity is a rough one, from a coarse k-mesh that avoids the points of high symmetry."], "caution": "Some of these results are doubtful; see the notes after them.", "structure": {"cell": {"a": 11.688, "c": 7.057}, "sites": [["Pd", "8g", 0.1128, 0.6128, 0.25], ["Pd", "8h", 0.0448, 0.1303, 0], ["Pd", "8h", 0.2314, 0.3578, 0], ["Se", "8g", 0.4036, 0.9036, 0.25], ["Se", "16i", 0.1103, 0.823, 0.2245]], "relaxed_in": "r²SCAN", "starting_structure": "a measured one from the Crystallography Open Database"}, "values": {"host_band_gap_eV": 0.92, "stable_charges": [4, 3, 2, 1, 0], "further_charges_may_be_stable": true, "transition_levels": [{"charges": "+4/+3", "above_valence_band_eV": 0.1, "below_conduction_band_eV": 0.81}, {"charges": "+3/+2", "above_valence_band_eV": 0.36, "below_conduction_band_eV": 0.56}, {"charges": "+2/+1", "above_valence_band_eV": 0.65, "below_conduction_band_eV": 0.27}, {"charges": "+1/0", "above_valence_band_eV": 0.9, "below_conduction_band_eV": 0.01, "kind": "probably a shallow donor"}], "formation_energy_with_fermi_level_at_valence_band_top_eV": {"+4": 0.76, "+3": 0.86, "+2": 1.22, "+1": 1.88, "0": 2.78}, "formation_energy_with_fermi_level_in_mid_gap_eV": 2.14, "growth_for_these_energies": {"favours_the_defect": "most", "chemical_potentials_from_elements_at_0_K_eV": {"Se": -0.2}, "in_equilibrium_with": ["solid PdSe₂ from the Materials Project"]}, "opposite_growth": {"chemical_potentials_from_elements_at_0_K_eV": {"Se": -0.61}, "in_equilibrium_with": ["solid Pd₁₇Se₁₅ from the Materials Project"], "adds_to_formation_energy_eV": 0.41}, "unpaired_electrons": {"+4": 0, "+3": 1, "+2": null, "+1": 1, "0": 0}, "capture_of_a_carrier": {"charge_before": 3, "captures": "electron", "zero_phonon_line_eV": 0.55, "relaxation_energy_eV": 0.11, "mean_phonon_energy_meV": null, "huang_rhys_factor": null, "classical_barrier_to_nonradiative_capture_eV": null, "emission_peak_if_radiative_eV": 0.45, "emission_width_at_300_K_eV": 0.18}}, "ground_state": {"method": "r²SCAN", "program": "our DFT code", "energy_above_hull_meV_per_atom": 0, "magnetic_order": "none"}, "notes_on_the_results": {"notes": ["Aligned by the mean electrostatic potential, HSE06's valence-band top lies 0.42 eV below r²SCAN's, and its conduction-band bottom 0.14 eV above r²SCAN's, whose gap is 0.35 eV with the supercell's settings. Unless it is said below, a deep level stays put while those edges move, so its depth changes by that edge's shift.", "At a charge of +1 and 0 the electron has a wide orbital made of the band's own states, so that electron's energy is counted from the conduction-band bottom, and moves with it from r²SCAN to HSE06.", "At a charge of 0, it has 1 Pd at 2.46 Å and 3 Se at 2.46 to 3.00 Å, and one Pd atom has moved 2.2 Å away from it. At a charge of +1, with one unpaired electron, it has 2 Se at 2.46 Å and 1 Pd at 2.48 Å, and one Pd atom has moved 2.1 Å away from it. At a charge of +2, with two unpaired electrons and 44% of the atoms' spin on three Pd and one Se, it has 3 Pd at 2.53 to 2.60 Å and 4 Se at 2.56 to 3.01 Å. At a charge of +3, with one unpaired electron and 34% of the atoms' spin on one Pd and one Se, it has 1 Pd at 2.35 Å and 2 Se at 2.45 to 2.49 Å, and one Pd atom has moved 1.8 Å away from it. At a charge of +4, it has 4 Pd at 2.51 Å and 4 Se at 2.76 Å.", "From its element at 0 K, whatever else that would form, it costs 0.20 eV less.", "At a charge of +3 the defect can capture an electron from the conduction-band bottom, which frees 0.55 eV. The atoms then rearrange, by 51.3 amu^½ Å in mass-weighted distance, and give 0.11 eV to phonons, so the emission peaks at 0.45 eV. An atom moves by 1.5 Å or more, so that distance is too long if a like site lies nearer. By the forces that set off that motion, the phonons' mean energy is 11 meV, and so the Huang–Rhys factor is 9.9. That makes the band 0.08 eV wide at half its height in the cold, and 0.18 eV at 300 K. The two states' parabolas cross 0.48 eV up, which is the classical barrier to capture without light. Any error in HSE06's gap passes into these energies. One pair of parabolas doesn't describe so long a move, so the phonons' energy, the Huang–Rhys factor and the barrier can't be trusted. In our tests in GaN, this method's emission peaks were 0.15 to 0.9 eV too low.", "The spin isn't settled, since with no unpaired electrons the charge of +2 lies only about 0.01 eV higher than with two. This method has missed carriers that trap themselves on low-spin Co in its oxides, so it may miss one on Pd here, and a level near a band edge may in truth be deeper. That near the valence-band top, and at so high a charge, (+4/+3) may not lie in the gap at all, given the error of the correction for the cell's size. The search stops at a charge of +4, though the defect has more electrons to lose. So a level may be missing, and the formation energy too high where the Fermi level is low.", "The level (+1/0) is probably shallow, since nearly all of its depth is the correction for the cell's size. The level (+4/+3) lies inside r²SCAN's own valence band, and would leave the gap if it moved with that edge to HSE06's. The level (+3/+2) lies inside r²SCAN's own valence band, and would leave the gap if it moved with that edge to HSE06's. Each charge's spin was chosen at a k-point that splits degenerate levels, and in PBEsol unless another came close there, so a higher one may be the true one. Only its likeliest places were calculated, so a lower one may have been missed. At a charge of 0 and +1 it has pushed one Pd so far that it may have taken that atom's site, and left that atom as the interstitial. The two may then cost less apart. Only the nearest neighbours are listed, so longer bonds may be left out.", "Another form of this crystal is 1 meV per atom lower, so this one may be unstable to a distortion that this supercell can't hold.", "The remaining notes are on the crystal's structure and ground state.", "In r²SCAN, a gap as narrow as this crystal's is often half the real one, or less."]}, "run_times": {"this_property": ["Our DFT code, r²SCAN single point (48 atoms, 12 k-points): 3.4 min on 4 vCPUs (AMD EPYC 7R43).", "Our DFT code, HSE06 single point with band energies (48 atoms, 4 k-points, bands at 6 k-points): 9.0 min on 32 vCPUs (AMD EPYC).", "Our DFT code, HSE06 single point (48 atoms, 4 k-points): 3.1 min on 32 vCPUs (AMD EPYC).", "Our DFT code, r²SCAN single point with band energies (48 atoms, 36 k-points, bands at 4 k-points): 2.7 min on 4 vCPUs (Intel Xeon Platinum 8259CL).", "Our DFT code, r²SCAN DFPT permittivity and Born charges with their ground state (48 atoms, 8 k-points): 33 min on 16 vCPUs (AMD EPYC).", "Our DFT code, r²SCAN DFPT Γ-point phonons with their ground state (48 atoms, 8 k-points): 13 min on one H100 GPU.", "pydefect, finite-size charge corrections, 28 runs: 2 to 3 s each on 4 vCPUs (AMD EPYC), summing to 61 s.", "Its runs, timed or not, include those on the perfect crystal, and any on an element, but not those behind its hull of competing phases."]}}